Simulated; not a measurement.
{"formula": "Ta4Pt5Ge5", "space_group": "I-4", "property": "spin–orbit splittings at the band edges", "method": {"name": "r²SCAN with spin–orbit coupling", "program": "dft", "known_error": "In our tests on 11 semiconductors with no atom heavier than tellurium, r²SCAN's split-off energies were typically 5% under the measured ones (in Carrier and Wei, arXiv:cond-mat/0403409), while its gaps are usually too narrow, and its spin splittings have had only one test against measurement (Sakano et al., arXiv:1205.3005)."}, "notes": ["The bands, and so the gap, were made self-consistent with spin–orbit coupling, with no atom moved.", "Coordinates of k are in the reciprocal axes of the conventional cell.", "The remaining notes are on the crystal's structure and ground state.", "In an intermetallic compound, boride, carbide or silicide of a transition metal, the gap in r²SCAN can be too wide as well as too narrow."], "values": {"r²SCAN_gap_without_the_coupling_eV": 1.28, "r²SCAN_gap_with_the_coupling_eV": 1.24, "valence_top_at": "near k = (0.08, 0.04, 0.54)", "conduction_bottom_at": "near k = (0.52, 0.46, 0)", "valence_spin_splitting_meV": 18, "conduction_spin_splitting_meV": 13, "conduction_spin_splitting_coefficient_α_eV_Å": 0.21}, "structure": {"cell": {"a": 9.462, "c": 6.032}, "sites": [["Ta", "8g", 0.0993, 0.2002, 0.25], ["Pt", "2a", 0, 0, 0], ["Pt", "8g", 0.1057, 0.7111, 0.4851], ["Ge", "2c", 0, 0.5, 0.25], ["Ge", "8g", 0.0914, 0.216, 0.754]], "relaxed_in": "r²SCAN", "starting_structure": "a calculated one from the Open Quantum Materials Database"}, "ground_state": {"method": "r²SCAN", "program": "dft", "energy_above_hull_meV_per_atom": 0, "magnetic_order": "none"}, "notes_on_the_results": {"notes": ["Without the coupling, neither edge is a threefold level that lies clear of the other bands, so no split-off energy is given.", "Spins at the valence edge: the band's two branches lie 18 meV apart. The edge is a valley away from the k-points at which time reversal makes them meet, so it has no linear coefficient. Of such points the band comes nearest to the edge at the zone-boundary point k = (0.5, 0, 0.5), 23 meV lower, near which its branches part by 2αk, with α of 0.17 eV Å roughly across [2 −3 −3] and next to nothing along it.", "Spins at the conduction edge: the band's two branches lie 13 meV apart. The edge lies 0.031 Å⁻¹ from the zone-boundary point k = (0.5, 0.5, 0), where time reversal makes them meet, and 3.1 meV lower than the band there. Near that point they part by 2αk, with a linear coefficient α of 0.21 eV Å along [2 −3 0], 0.09 along [0 0 1], and 0.05 at right angles to both. The spins point towards the point or away from it, in a radial pattern, one way where k lies roughly along [2 1 0] and the other way where it lies across that. Their component along any one axis makes up at most 85% of their squared length, with each direction of k weighted by its splitting squared. The points that are equivalent to it, or nearly, have other axes, and over them all the share is 44%. Rashba's pattern makes up 4% of the spins' squared length, with the same weights."]}, "run_times": {"this_property": ["r²SCAN+SOC single point with band energies (14 atoms, 32 k-points, with a search for the band edges over many further k-points): 27 s on 16 vCPUs (AMD EPYC)."]}}